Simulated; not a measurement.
{"formula": "Fe2P2O7·2H2O", "space_group": "P2_1/c", "property": "magnetic ordering temperature, exchange couplings and magnons", "method": {"name": "r²SCAN+U (U = 2.5 eV on Fe) fit to collinear orders' energies, with a classical Monte Carlo", "program": "The DFT code and UppASD 6.0.2", "known_error": "On oxides and fluorides with a U it was mostly too low, and came within a quarter of the measured ordering temperature for 7 of 9 in our first test but only 1 of 11 in a second, where it gave 0.1 to 2 times the measured one, and it was far too high for a ferromagnetic iodide."}, "notes": ["The couplings are from the energies of collinear orders, with the relaxed crystal held. 22 runs were made, in cells of up to 136 atoms. The k-meshes have 8 to 18 points.", "The magnons are from linear spin-wave theory without anisotropy.", "The Curie–Weiss temperature is much rougher than an ordering temperature, and can have the wrong sign where couplings compete.", "A coupling's neighbours are the number of such pairs that an atom of its first site has, on average.", "With the same couplings, quantum spins S would have mean-field and Curie–Weiss temperatures (S + 1)/S times as large as these classical ones.", "With a U the couplings and magnons may still be too strong. Classical spins order too low, which can hide that in the temperature.", "An element's sites are numbered as they come in the structure.", "The remaining notes are on the crystal's structure and ground state.", "In our tests on oxides, the gap in r²SCAN with a U missed measured ones by 0.5 eV on average, and was about as often too wide as too narrow.", "r²SCAN+U can choose the wrong magnetic order, or give one to a crystal that really has none."], "structure": {"cell": {"a": 6.461, "b": 14.2, "c": 9.271, "beta": 127.66}, "sites": [["Fe", "4e", 0.1864, 0.1107, 0.4209], ["Fe", "4e", 0.2875, 0.7458, 0.8418], ["H", "4e", 0.0158, 0.5503, 0.6825], ["H", "4e", 0.1617, 0.0243, 0.7639], ["H", "4e", 0.3506, 0.601, 0.5222], ["H", "4e", 0.4578, 0.1723, 0.8254], ["P", "4e", 0.1551, 0.1875, 0.0814], ["P", "4e", 0.3827, 0.5848, 0.1449], ["O", "4e", 0.047, 0.5032, 0.2873], ["O", "4e", 0.0665, 0.2018, 0.1996], ["O", "4e", 0.064, 0.6623, 0.6146], ["O", "4e", 0.1913, 0.6433, 0.1516], ["O", "4e", 0.3309, 0.2311, 0.6063], ["O", "4e", 0.3353, 0.0944, 0.1582], ["O", "4e", 0.3202, 0.019, 0.6267], ["O", "4e", 0.4224, 0.6239, 0.0101], ["O", "4e", 0.4742, 0.6507, 0.5527]], "relaxed_in": "r²SCAN+U (U = 2.5 eV on Fe)", "starting_structure": "a measured one from the Crystallography Open Database"}, "values": {"neel_temperature_K": 11, "mean_field_temperature_K": 24, "curie_weiss_temperature_K": 12, "model_keeps_the_order": true, "magnon_bandwidth_meV": 5.6, "fastest_magnon_speed_km_per_s": 0.64, "slowest_magnon_speed_km_per_s": 0.28, "mean_spins_with_what_they_induce_μB": {"Fe1": 4.0, "Fe2": 4.0}, "chief_couplings": [{"pair": "Fe1–Fe2", "distance_Å": 3.22, "neighbours": 1, "spins": "parallel", "J_meV": 3.59}, {"pair": "Fe1–Fe2", "distance_Å": 3.31, "neighbours": 1, "spins": "parallel", "J_meV": 1.17}, {"pair": "Fe1–Fe2", "distance_Å": 5.21, "neighbours": 1, "spins": "parallel", "J_meV": -0.07}, {"pair": "Fe1–Fe2", "distance_Å": 5.64, "neighbours": 1, "spins": "opposed", "J_meV": -0.93}, {"pair": "Fe1–Fe2", "distance_Å": 6.05, "neighbours": 1, "spins": "opposed", "J_meV": -0.26}, {"pair": "Fe1–Fe2", "distance_Å": 6.28, "neighbours": 1, "spins": "opposed", "J_meV": -0.33}, {"pair": "Fe1–Fe1", "distance_Å": 4.71, "neighbours": 1, "spins": "opposed", "J_meV": 0.08}, {"pair": "Fe1–Fe1", "distance_Å": 6.46, "neighbours": 2, "spins": "opposed", "J_meV": -0.15}]}, "ground_state": {"method": "r²SCAN+U", "program": "dft", "energy_above_hull_meV_per_atom": 0, "magnetic_order": "antiferromagnetic"}, "notes_on_the_results": {"notes": ["They are fitted to E = −Σ J e·e over pairs of unit vectors, so a positive J favours parallel spins. There are 16 couplings, out to 6.5 Å, which take in those of longer bonds. Of the couplings, 8 are too small to tell from none, and taken as none. The fit misses the energies by 0.04 meV per spin, where those energies span 6.2 meV per spin.", "All of one atom's couplings add up to: Fe1 +6.43, Fe2 +6.21 meV. In such a sum each counts as positive where it favours this order. In the model, parallel spins lie 1.6 meV per spin above this order, with the structure held.", "In the model this order is stable against every small turn, so no spiral, canting or other order lies lower."]}, "run_times": {"this_property": ["r²SCAN+U single point, 22 runs (spin-polarised): from 28 s (68 atoms, 18 k-points) to 1.7 min (136 atoms, 12 k-points) on 16 vCPUs (AMD EPYC), summing to 21 min.", "UppASD, classical Heisenberg Monte Carlo temperature scan with the model's ground state and spin waves (16 spins and 60 couplings per cell, supercells of some thousands of spins): 40 s on 16 vCPUs (AMD EPYC).", "Together these used 5.7 vCPU-hours."]}}